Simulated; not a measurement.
{"formula": "SrCo2Ge2", "space_group": "I4/mmm", "property": "surface energy and work function", "of": {"face": "(1 0 1)", "termination": "half a plane of Sr, with Co at 0.96 Å beneath it as cut"}, "method": {"name": "r²SCAN on a slab", "program": "dft", "known_error": "In our r²SCAN tests on four faces of Fe and Ni, work functions were 0.25 to 1.0 eV too low, and Fe's mean surface energy matched measurement; other magnets' are untested."}, "notes": ["The slab was started in the crystal's magnetic order, and no other was tried at the face.", "The surface stress is rough: in our test on one face of a metal, it went from 0.8 to 1.9 N/m with the mesh and the thickness.", "The moments are sizes, for each element's outermost atoms, however deep those lie. Each is within a sphere whose radius is about 0.4 of its atom's shortest bond, so a change in that bond at the face changes the value by that alone.", "The cut leaves half of one plane on each side, and a face that ends in a whole plane can have very different values.", "The slab is bare and stoichiometric. A learned potential (PET-OMat) chose its cut and starting positions, from which r²SCAN relaxed it. A reconstruction may have been missed, and no other thickness was tried.", "The remaining notes are on the crystal's structure and ground state.", "r²SCAN can give a metal moments that are too large, or that the real one lacks, and can choose the wrong order."], "caution": "The crystal's structure or ground state is in some doubt; see the notes after the results.", "structure": {"cell": {"a": 4.095, "c": 10.686}, "sites": [["Sr", "2a", 0, 0, 0], ["Co", "4d", 0, 0.5, 0.25], ["Ge", "4e", 0, 0, 0.3599]], "relaxed_in": "r²SCAN", "starting_structure": "a calculated one from the Materials Project", "slab": {"atoms": 30, "thickness_A": 11.5, "surface_cell": {"a": 6.08, "b": 8.19, "gamma": 70.2}}}, "values": {"surface_energy_J_per_m2": 1.3, "work_function_eV": 2.42, "tensile_surface_stress_averaged_over_directions_N_per_m": 0.5, "outer_atoms_move_out_from_slab_middle_A": {"Sr": -0.11}, "moment_within_spheres_of_topmost_atoms_μB": {"Co": 1.64}, "their_moment_within_spheres_in_the_crystal_μB": {"Co": 1.34}}, "ground_state": {"method": "r²SCAN", "program": "dft", "energy_above_hull_meV_per_atom": 0, "magnetic_order": "antiferromagnetic"}, "notes_on_the_results": {"notes": ["The cut breaks 17.1 Sr–Co (3.37 Å), 17.1 Sr–Ge (3.25 to 3.27 Å), 8.5 Co–Co (2.89 to 2.90 Å) and 8.5 Co–Ge (2.36 Å) bonds per nm², for the two new faces together.", "Another cut of this face gives 1.29 J/m².", "The remaining notes are on the crystal's structure and ground state.", "In its magnetic order, a distortion strains the crystal by up to 0.3%, which is averaged out in the structure that is given."]}, "run_times": {"this_property": ["The learned potential PET-OMat, first guess at the structure, which DFT may not use (10 atoms): 10 s on 4 vCPUs (AMD EPYC).", "The learned potential PET-OMat, screening and relaxations of candidate slabs, 3 runs (at most 96 atoms): from 49 s (1 face) to 3.6 min (12 faces) on 16 vCPUs, summing to 5.3 min.", "r²SCAN relaxation in a fixed cell, 5 runs (spin-polarised, cell with vacuum): from 29 s (20 atoms, 49 k-points, 4 steps) to 5.6 min (30 atoms, 30 k-points, 8 steps) on 16 vCPUs (AMD EPYC), summing to 14 min.", "r²SCAN single point, 6 runs (spin-polarised): from 48 s (20 atoms, 100 k-points, cell with vacuum) to 4.8 min (30 atoms, 63 k-points, cell with vacuum) on 16 vCPUs, summing to 13 min.", "r²SCAN single point (10 atoms, 1,300 k-points, spin-polarised): 3.9 min on 4 vCPUs (Intel Xeon).", "r²SCAN single point (30 atoms, 63 k-points, spin-polarised, cell with vacuum): 7 s on one H100 GPU.", "Together these used 9.1 vCPU-hours and 7 s of an H100.", "These runs were for 5 cuts of its faces together."]}}